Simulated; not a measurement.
{"fragment": "SiH2Cl2", "formula": "SiH2Cl2", "covered_by": "Si*, 3 in the cell, or 2.6 a nm²", "face": "NiSi(111)", "about": "Part of a network of reactions for the thermal atomic layer deposition of NiSi on itself. The slab was cut from the crystal at rev-vdW-DF2's lattice (a = 5.156, b = 3.364, c = 5.600 Å), and is 8.2 Å thick, with its lowest 57% of atoms held and Ni and Si outermost. In rev-vdW-DF2 it had the lowest surface energy, by only 1 to 3%, of 39 endings of 9 low-index faces that aren't polar, each in its smallest cell, at chemical potentials midway between those of the film's equilibria with its two neighbouring solids. In rev-vdW-DF2's tests of this slab with Cl, CO and an adatom, a finer k-mesh than the energies' moved an energy of adsorption by up to 0.01 eV (0.8%), a wider cell (where the site was the same) by 0.009 eV (0.7%), and more held layers by 0.03 eV (2.3%), where the percentages are of those energies' mean size.", "method": "Plane-wave PAW DFT in our DFT code. rev-vdW-DF2 made the structures and vibrations, from starts that learned potentials proposed, and r²SCAN+rVV10, optB88-vdW and RPBE are single points on those structures. optB88-vdW is close kin to rev-vdW-DF2, so their agreement shows little. RPBE has no dispersion, so it binds large fragments too weakly, to the slab and to each other. A star marks what is adsorbed. Energies are electronic, with no zero-point energy unless they say so. PET-MAD ran with D3 dispersion. The slab is Ni42Si48, with its lowest 51 atoms held, in a cell of 1.16 nm² by 27.5 Å, with a dipole correction. Its k-mesh is 2×2 shifted for structures and 3×3 shifted for energies, which are extrapolated from a Gaussian smearing of 0.2 eV. Each energy had a search for lower electronic states. rev-vdW-DF2's also tested for a magnet, and the other methods have spin only where it found one. In a bond or a structure the slab's atoms are marked (s) and the layer's (l), and z is from the slab's highest atom under the layer alone. Atoms count as bonded within 1.22 times the sum of their covalent radii plus 0.1 Å, and hollows of different stacking aren't told apart. Wavenumbers are with the slab held still, so by the reduced mass the stretch of a bond to one of its atoms is too low, by up to about half where that atom is much the lighter. The layer is held still too, so the stretch of a heavy atom's bond to one of its light atoms can be several times too low. The layer serves as the surface. Its atoms stay near their places in the lowest arrangement found in which all touch the slab, and none of the slab's moves by over about 1.8 Å. Each energy is taken against that layer alone. Whatever the equation names is added to the whole layer. Whether such a layer would form, or last at a process's temperature, isn't tested here.", "the_layer_alone_in_rev-vdW-DF2": {"copies_by_their_bonds": {"Si to 2 Ni and 3 Si": 3}}, "known_errors": ["Against 9 binding energies of H, O and small molecules on Ru, Rh and Ir, derived from measurements, the mean absolute error was 0.33 eV (29% of the mean size) in rev-vdW-DF2, 0.49 (43%) in r²SCAN+rVV10, 0.33 (29%) in optB88-vdW and 0.29 (25%) in RPBE. In rev-vdW-DF2, all of them were too strong. RPBE's error is mostly that of NH₃ and two alkanes, which it binds too weakly or not at all. In rev-vdW-DF2, 7 differences between them of over 0.2 eV (0.61 on average) were 25% off, and 100% had the right sign. So rev-vdW-DF2 missed our pass mark (0.2 eV and 25%, with differences under 50% off and 85% right in sign). Trends between faces are barely tested. No measured case had a halogen, a precursor or a large ligand, or was on Mo or a compound.", "That check is of clean faces. Among spectators only two values were checked, water's binding among O on Ru and CO's barrier to burning among O on Rh (with 0.44 of a layer, against the measured 0.5), and the mean absolute error was 0.18 eV (20% of the mean size) in rev-vdW-DF2, 0.33 (37%) in r²SCAN+rVV10, 0.18 (21%) in optB88-vdW and 0.27 (30%) in RPBE. These are too few for a pass.", "A lower arrangement may exist. A fragment that is no step's reactant has seldom had such a start.", "Of 161 random states and tops on covered faces, a search twice as long from another seed found one lower by over 0.1 eV for 29 (18%), by 1.12 eV at most, and only a higher one for 25. It found one for 1 of the 2 that had none.", "In 14 random cases with no spin in the narrower cells, VASP's r²SCAN+rVV10 gave the saddles' heights over their two ends within 0.008 eV of this program's on average (1.0% of their mean size), and 0.04 eV at worst."], "search": "The learned potential PET-MAD relaxed 112 starts, and then 64 changes to the lowest. The starts brought the free molecule down onto the layer, so a lower form may lie behind a barrier. Another learned potential relaxed the lowest again, with more starts. DFT relaxed 5 of the proposed structures.", "reaction": "SiH2Cl2(g) → SiH2Cl2*", "its_energy_eV": {"covered": {"rev-vdW-DF2": -0.4, "r²SCAN+rVV10": -0.4, "optB88-vdW": -0.49, "RPBE": 0.21, "range": "0.70 eV, 187% of their mean size (0.09 eV without RPBE)", "signs": "differ, but only by RPBE's"}, "clean": {"rev-vdW-DF2": -0.4, "r²SCAN+rVV10": -0.42, "optB88-vdW": -0.49, "RPBE": 0.21}}, "rise_from_the_clean_face_eV": {"rev-vdW-DF2": 0.0, "r²SCAN+rVV10": 0.02, "optB88-vdW": -0.01, "RPBE": 0.01, "range": "0.03 eV, of values near zero (0.03 eV without RPBE)", "signs": "too near zero to tell"}, "in_rev-vdW-DF2": {"bonded": "no bond to the slab", "bonded_on_the_clean_face": "no bond to the slab", "bonds_to_the_slab_Å": "none, and the nearest contact is 3.06 Å", "own_bonds_Å": {"Cl1–Si2": 2.06, "Si2–H3": 1.48, "Si2–H4": 1.48, "Si2–Cl5": 2.06}, "bader_charge_e": -0.04, "bader_charges_e": {"Cl1": -0.75, "Si2": 2.74, "H3": -0.64, "H4": -0.63, "Cl5": -0.76}, "work_function_eV": {"the_layer_alone": 4.85, "with_it": 4.64}, "wavenumbers_cm-1": "14 21 30 45 48 77 175 493 545 564 681 827 906 2179 2211", "structure_Å": "Cl1 0.00 0.00 3.22; Si2 2.03 -0.09 3.58; H3 2.70 0.89 2.70; H4 2.24 0.15 5.03; Cl5 2.74 -1.97 3.14"}, "run_times": ["a search for a fragment's layers with the learned potential PET-MAD (111 atoms): 1,681 s on 16 vCPUs (AMD EPYC).", "anneals by molecular dynamics, and relaxations with a learned potential, and not DFT (93 atoms): 109 s on one shared H100.", "relaxations with a learned potential, and not DFT, 2 runs (93 to 98 atoms): 1 to 20 s each on one shared H100.", "rev-vdW-DF2 relaxation of a slab in our DFT code, 7 runs (93 to 98 atoms): 56 to 456 s each on 16 vCPUs (AMD EPYC, Intel Xeon).", "rev-vdW-DF2 single point on a slab in our DFT code, with a search for lower electronic states, 4 runs (93 to 98 atoms): 30 to 416 s each on 16 vCPUs (AMD EPYC).", "a search for a fragment's poses with the learned potential PET-MAD (98 atoms): 614 s on 16 vCPUs (AMD EPYC).", "r²SCAN+rVV10 single point on a slab in our DFT code, with a search for lower electronic states, 2 runs (93 to 98 atoms): 256 to 434 s each on 16 vCPUs (Intel Xeon).", "optB88-vdW single point on a slab in our DFT code, with a search for lower electronic states, 2 runs (93 to 98 atoms): 59 to 124 s each on 16 vCPUs (AMD EPYC, Intel Xeon).", "RPBE single point on a slab in our DFT code, with a search for lower electronic states, 2 runs (93 to 98 atoms): 44 to 120 s each on 16 vCPUs (AMD EPYC, Intel Xeon).", "rev-vdW-DF2 force constants of an adsorbate by finite differences in our DFT code (98 atoms): 571 s on 16 vCPUs (Intel Xeon)."]}